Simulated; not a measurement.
{"formula": "SrRh2Sn", "space_group": "P6_3/mmc", "property": "Bader charges", "method": {"name": "r²SCAN, with Bader's analysis of the density", "program": "our DFT code", "known_error": "In our tests on over 100 crystals, our DFT code's and VASP's mean charges of an element differed by 0.01 e in the median, and by about 0.3 e at most, in perchlorates, where our DFT code's match a calculation with all the electrons."}, "notes": ["A Bader charge is not an oxidation state: in a salt it's usually smaller, and in an alloy it also counts how the atoms share the space.", "Our own script averages the atoms' charges, and gives any maximum of the density on a bond between two like atoms of a non-metal or metalloid to those atoms.", "Electrons between the atoms, as in an electride, count as an atom's unless the density has a maximum there.", "The values leave out spin–orbit coupling."], "values": {"mean_charges_e": {"Sr": 1.39, "Rh": -0.8, "Sn": 0.21}, "mean_basin_volumes_Å3": {"Sr": 19.9, "Rh": 23.7, "Sn": 24.4}}, "structure": {"cell": {"a": 4.501, "c": 10.441}, "sites": [["Sr", "2c", "1/3", "2/3", 0.25], ["Rh", "4f", "1/3", "2/3", 0.5492], ["Sn", "2a", 0, 0, 0]], "relaxed_in": "r²SCAN", "starting_structure": "a calculated one from the Alexandria database"}, "ground_state": {"method": "r²SCAN", "program": "our DFT code", "energy_above_hull_meV_per_atom": 70, "magnetic_order": "none"}, "run_times": {"this_property": ["Our DFT code, r²SCAN single point with Bader charges (8 atoms, 605 k-points): 11 s on 4 vCPUs (AMD EPYC)."]}}